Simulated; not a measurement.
{"series": "Nb on C's site in different crystals", "what_changes": "the host, in order of its band gap", "about": "These values are gathered from the members' own records, and the series may have further members that aren't given here. A pair of members is compared in the methods that have both. The methods disagree on it if two put it in opposite orders, each by more than any stated margin, and it's otherwise too close to tell if one is within that margin. Signs are counted likewise. A percentage is null where the mean size is within the margin. Agreement between methods doesn't show that they're right.", "quantities": [{"quantity": "the donor level, at which it stops being positive, in eV below the conduction-band bottom", "methods_and_checks": ["Each member is one guest atom in a supercell at one k-point, corrected for the cell's size, and usually by a larger cell in r²SCAN, which in narrow gaps has four. With VASP its structures were searched for in PBEsol and relaxed in r²SCAN, with rVV10 where that is named. The hybrids HSE06 and DD-RSH-CAM, in our DFT code, start mainly from those and from each other's, and r²SCAN's levels are set against HSE06's band edges, so the three aren't independent. Spin–orbit coupling is left out. Where an element has several sites, members may be on different ones. A value that isn't settled is left out, and the members' own records have further doubts. On 104 measured levels r²SCAN was 14% of the gap off on average, which passed our mark. It missed on 3d metals on a site and in Ge. On 105 measured levels HSE06 was 13% of the gap off on average, which passed our mark. It missed on 3d metals on a site, on interstitials and in Ge. On 98 measured levels DD-RSH-CAM was 16% of the gap off on average, which passed our mark. It missed on 3d metals on a site, on interstitials, in Ge, on single acceptors, on interstitial hydrogen and on 3d metals. The tests of the method as it's run here weren't blind: the calculation, and our rules for which values count, were refined after results on those cases had been seen, though nothing was fitted to them. In earlier blind tests against measurement, all three passed our mark on hydrogen and missed it on single donors, and r²SCAN passed it on 3d metals and missed it on single acceptors. A level in the gap is never negative, so the tally of signs says nothing here."], "members": [{"member": "SiC (F-43m)", "note": "A hydrogen-like model gives it in r²SCAN and HSE06. A spread carrier makes it less sure in DD-RSH-CAM.", "r²SCAN": 0.04, "HSE06": 0.04, "DD-RSH-CAM": 0.05}, {"member": "SiC (P6_3mc)", "note": "It rests on a trapped carrier's orbital in r²SCAN.", "r²SCAN": 0.75, "HSE06": 0.65, "DD-RSH-CAM": 0.7}, {"member": "C (Fd-3m)", "note": "It was also given starting structures that our other runs suggested, which other members may have lacked.", "r²SCAN": 2.77, "HSE06": 2.83, "DD-RSH-CAM": 2.93}, {"member": "Si2CN4 (Aea2)", "note": "It is (+1/−1) in HSE06 and DD-RSH-CAM.", "r²SCAN": 2.54, "HSE06": 2.49, "DD-RSH-CAM": 3.17}], "agreement": {"margin": 0.05, "all methods": {"on_each_member's_sign": {"agree": 3, "disagree": 0, "too_close_to_tell": 1}, "on_each_pair's_order": {"agree": 5, "disagree": 1}}, "HSE06 against r²SCAN": {"on_each_member's_sign": {"agree": 3, "disagree": 0, "too_close_to_tell": 1}, "on_each_pair's_order": {"agree": 6, "disagree": 0}, "mean_difference": -0.0225, "mean_absolute_difference_as_percent_of_the_mean_size": 3.4, "mean_absolute_difference_in_changes_between_members_as_percent_of_their_mean_size": 5.3}, "DD-RSH-CAM against r²SCAN": {"on_each_member's_sign": {"agree": 3, "disagree": 0, "too_close_to_tell": 1}, "on_each_pair's_order": {"agree": 5, "disagree": 1}, "mean_difference": 0.188, "mean_absolute_difference_as_percent_of_the_mean_size": 13.9, "mean_absolute_difference_in_changes_between_members_as_percent_of_their_mean_size": 21.9}}}, {"quantity": "the acceptor level, at which it turns negative, in eV above the valence-band top", "methods_and_checks": ["Each member is one guest atom in a supercell at one k-point, corrected for the cell's size, and usually by a larger cell in r²SCAN, which in narrow gaps has four. With VASP its structures were searched for in PBEsol and relaxed in r²SCAN, with rVV10 where that is named. The hybrids HSE06 and DD-RSH-CAM, in our DFT code, start mainly from those and from each other's, and r²SCAN's levels are set against HSE06's band edges, so the three aren't independent. Spin–orbit coupling is left out. Where an element has several sites, members may be on different ones. A value that isn't settled is left out, and the members' own records have further doubts. On 104 measured levels r²SCAN was 14% of the gap off on average, which passed our mark. It missed on 3d metals on a site and in Ge. On 105 measured levels HSE06 was 13% of the gap off on average, which passed our mark. It missed on 3d metals on a site, on interstitials and in Ge. On 98 measured levels DD-RSH-CAM was 16% of the gap off on average, which passed our mark. It missed on 3d metals on a site, on interstitials, in Ge, on single acceptors, on interstitial hydrogen and on 3d metals. The tests of the method as it's run here weren't blind: the calculation, and our rules for which values count, were refined after results on those cases had been seen, though nothing was fitted to them. In earlier blind tests against measurement, all three passed our mark on hydrogen and missed it on single donors, and r²SCAN passed it on 3d metals and missed it on single acceptors. A level in the gap is never negative, so the tally of signs says nothing here."], "members": [{"member": "SiC (F-43m)", "note": "None was found in each method."}, {"member": "SiC (P6_3mc)", "note": "It isn't settled in r²SCAN.", "HSE06": 2.64, "DD-RSH-CAM": 2.75}, {"member": "C (Fd-3m)", "note": "It was also given starting structures that our other runs suggested, which other members may have lacked.", "r²SCAN": 3.67, "HSE06": 3.66, "DD-RSH-CAM": 3.78}, {"member": "Si2CN4 (Aea2)", "note": "It is (+1/−1) in HSE06 and DD-RSH-CAM.", "r²SCAN": 3.33, "HSE06": 3.29, "DD-RSH-CAM": 4.29}], "agreement": {"margin": 0.05, "all methods": {"on_each_member's_sign": {"agree": 3, "disagree": 0}, "on_each_pair's_order": {"agree": 2, "disagree": 1}}, "DD-RSH-CAM against HSE06": {"on_each_member's_sign": {"agree": 3, "disagree": 0}, "on_each_pair's_order": {"agree": 2, "disagree": 1}, "mean_difference": 0.41, "mean_absolute_difference_as_percent_of_the_mean_size": 12.8, "mean_absolute_difference_in_changes_between_members_as_percent_of_their_mean_size": 87.3}, "r²SCAN against HSE06": {"on_each_member's_sign": {"agree": 2, "disagree": 0}, "on_each_pair's_order": {"agree": 1, "disagree": 0}, "mean_difference": 0.025, "mean_absolute_difference_as_percent_of_the_mean_size": 0.7, "mean_absolute_difference_in_changes_between_members_as_percent_of_their_mean_size": 8.1}}}, {"quantity": "formation energy from the elements at 0 K, with the Fermi level in mid-gap, in eV", "methods_and_checks": ["The guest comes from its element at 0 K, and any atom that it replaces returns to its own, so no compound limits their chemical potentials. The Fermi level is in the middle of HSE06's gap, and each method has its own lowest charge there. The elements have r²SCAN's structures and magnetic orders in each method, but for weak moments and moves worth under 0.05 eV, and any change that r²SCAN found in a larger supercell is added in each. Unless it's noted otherwise, the r²SCAN and rev-vdW-DF2 values are VASP's, shifted by our DFT code's difference from it on single points in r²SCAN. The HSE06 value comes from the same code and supercells as its levels, with no dispersion forces. The rev-vdW-DF2 value comes from single points in VASP on r²SCAN's structures and spins, at each charge within 0.5 eV of the lowest in r²SCAN. HSE06's and rev-vdW-DF2's formation energies haven't been checked against measurements."], "members": [{"member": "SiC (F-43m)", "note": "HSE06's value rests on elemental Nb, and a hybrid is poorly suited to a metal with partly filled d bands.", "r²SCAN": 7.59, "HSE06": 7.36, "rev-vdW-DF2": 7.34}, {"member": "SiC (P6_3mc)", "note": "HSE06's value rests on elemental Nb, and a hybrid is poorly suited to a metal with partly filled d bands.", "r²SCAN": 8.14, "HSE06": 7.9, "rev-vdW-DF2": 7.97}, {"member": "C (Fd-3m)", "note": "HSE06's value rests on elemental Nb, and a hybrid is poorly suited to a metal with partly filled d bands. It was also given starting structures that our other runs suggested, which other members may have lacked.", "r²SCAN": 13.42, "HSE06": 13.25, "rev-vdW-DF2": 13.54}, {"member": "Si2CN4 (Aea2)", "note": "HSE06's value rests on elemental Nb, and a hybrid is poorly suited to a metal with partly filled d bands.", "r²SCAN": 1.16, "HSE06": 1.37, "rev-vdW-DF2": 1.26}], "agreement": {"margin": 0.1, "all methods": {"on_each_member's_sign": {"agree": 4, "disagree": 0}, "on_each_pair's_order": {"agree": 6, "disagree": 0}}, "HSE06 against r²SCAN": {"on_each_member's_sign": {"agree": 4, "disagree": 0}, "on_each_pair's_order": {"agree": 6, "disagree": 0}, "mean_difference": -0.107, "mean_absolute_difference_as_percent_of_the_mean_size": 2.8, "mean_absolute_difference_in_changes_between_members_as_percent_of_their_mean_size": 3.8}, "rev-vdW-DF2 against r²SCAN": {"on_each_member's_sign": {"agree": 4, "disagree": 0}, "on_each_pair's_order": {"agree": 6, "disagree": 0}, "mean_difference": -0.05, "mean_absolute_difference_as_percent_of_the_mean_size": 2.1, "mean_absolute_difference_in_changes_between_members_as_percent_of_their_mean_size": 3.7}}}]}